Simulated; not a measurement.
{"material": "amorphous SiO₂/largely crystalline HfO₂ with an oxide layer of 75% Ba and 25% Ga", "family": "dipole layers between amorphous silica and largely crystalline hafnia", "design": {"dopant": "Ba", "codopant": "Ga", "share": 25}, "added_cations_1e14_per_cm2": {"Ba": 5.44, "Ga": 1.81}, "method": "Learned potentials made this structure. NEP89 quenched the two films, and PET-MAD relaxed them, and then, with every mass set to 25 u, melted the middle of the stack at 5000 K, held it at 3200 K for 4.5 ps, cooled it to 1400 K in 9 ps and then to 100 K, and relaxed it. r²SCAN at 500 eV (PAW, Γ point, dipole correction) then relaxed it for up to 12 steps, towards 0.12 eV/Å. Atoms tagged 0 stayed where the potentials put them, and those tagged 2 moved as one body. The undoped stacks' and crystalline oxides' values were calculated beforehand in the DFT code, with the same PAW files. A threshold shift is the vacuum step of a blank, which is the same stack with a layer of HfO₂, less this stack's.", "check_against_measurements": "This method missed its check: for six elements, differences between mean shifts were 0.32 V off, where 0.25 was allowed and predicting no change gives 0.44. That supports a large change's direction, and not its size. The other quantities are unchecked. No measured shift was compared for Ba. No measured shift was compared for Ga.", "limits": "There is no silicon channel, gate metal or fixed charge, and the layer was put at the interface by hand. The potentials have no explicit long-range electrostatics. PET-MAD's energies favour large dipoles more than r²SCAN's do, so it probably exaggerates differences between layers. The slab's free faces can set its gap. The melt's height is fixed by an assumed volume for each oxide, which the added thickness mostly repeats.", "note": "This is one small glass. Its step scatters from glass to glass by 0.6 to 1.2 V, depending on the layer, so only the mean of many is a prediction. A state's shares are as the DFT code divides it among the atoms, and another division would give other shares.", "zero_of_the_shifts": "The blank only adds HfO₂ to HfO₂, which should shift nothing, yet its vacuum step lies 0.26 ± 0.05 V from that of the stack with no layer, for an unknown cause. So the zero of these shifts is unsure by about that much, and those from the blank were mostly more negative than the measured ones.", "threshold_shift_of_all_cells_V": {"mean": -0.986, "standard_error": 0.088, "cells": 128, "mean_from_the_stack_with_no_layer": -0.721}, "r2SCAN": {"vacuum_step_hafnia_less_silica_eV": -0.025, "slab_gap_eV": 3.006, "highest_filled_state_shares": {"O": 0.95, "Si": 0.0, "Hf": 0.03, "Ga": 0.01, "Ba": 0.02}, "lowest_empty_state_shares": {"O": 0.64, "Si": 0.23, "Hf": 0.01, "Ga": 0.02, "Ba": 0.1}, "threshold_shift_V": -1.326, "largest_force_left_eV_per_angstrom": 0.12, "dopants": {"Ba": {"effective_coordination_number": 4.5, "oxygen_bond_angstrom": 2.616, "share_of_its_oxygens_on_Si": 0.32, "share_of_its_oxygens_on_Hf": 0.68}, "Ga": {"effective_coordination_number": 4.19, "oxygen_bond_angstrom": 1.893, "share_of_its_oxygens_on_Si": 0.56, "share_of_its_oxygens_on_Hf": 0.33}}, "Si_O_Si_bridges": 44, "oxygens_on_one_Si": 8, "O_O_bonds": 0}, "structure_from_the_learned_potentials": {"cell_angstrom": [10.5, 10.5, 29.0], "elements": "O O O O Si O O Si O Si O Si O O O O O Si Si O O Si Si Si O Si O O O Si O O O Si Si O O O Si O Si O O Si O Si O O Si O O O O O Si O O O O O O Si O Si Si O O O Si O O Si O O Hf O O O O O Hf O Hf Hf O O O Hf Hf O Hf Hf O O Hf Hf O O O O O O O O O Hf O O Hf Hf O O O O O O O Hf O O O Hf Hf Hf O Hf Hf O O O Hf O O O Hf O O O Hf O Hf O Hf O O O O O Ga O Ba O Ba Ba O O Ba Ba O Ga Ba", "tags": "11101010110011101010101001111111010100000111000000000001100111001111000111221212221211212222211111112212122121221211212111211122221221122111212211111111111111111", "positions_angstrom": [[0.12, 4.202, 10.324], [7.88, 8.217, 9.671], [1.012, 6.243, 14.104], [5.884, 2.443, 5.36], [0.421, 2.735, 10.952], [0.564, 1.267, 5.275], [4.274, 0.995, 11.889], [8.22, 1.629, 8.161], [8.903, 5.94, 9.088], [2.947, 5.974, 10.06], [4.979, 0.571, 7.126], [3.121, 4.092, 7.543], [6.702, 10.033, 11.409], [3.088, 8.998, 9.105], [9.834, 6.209, 11.636], [8.508, 2.124, 5.121], [9.373, 9.55, 11.545], [9.2, 8.319, 5.738], [1.625, 8.33, 8.829], [8.0, 7.351, 5.132], [5.562, 1.013, 9.623], [5.835, 0.018, 8.379], [7.868, 8.807, 11.238], [1.862, 1.843, 8.638], [3.276, 1.653, 5.492], [4.338, 8.001, 8.828], [8.315, 2.014, 9.701], [3.257, 4.775, 9.021], [1.717, 8.566, 15.426], [0.605, 7.381, 15.273], [8.094, 4.31, 11.07], [0.508, 9.151, 9.629], [7.012, 6.582, 7.409], [9.355, 5.235, 10.458], [3.934, 6.487, 6.03], [1.694, 6.814, 9.423], [9.583, 1.3, 7.357], [5.411, 6.386, 5.336], [4.66, 1.943, 6.31], [0.157, 7.94, 5.088], [6.974, 6.236, 5.807], [1.221, 8.273, 12.121], [0.557, 1.816, 9.619], [8.141, 2.681, 11.143], [1.915, 0.639, 7.546], [9.534, 1.0, 5.754], [1.792, 3.168, 7.675], [2.84, 7.321, 5.171], [8.152, 7.243, 8.369], [7.395, 0.229, 7.972], [2.162, 9.77, 5.285], [4.149, 7.168, 7.472], [7.429, 4.682, 5.489], [3.195, 5.057, 6.255], [1.643, 8.293, 5.668], [1.605, 0.114, 11.528], [4.31, 6.928, 10.055], [9.048, 9.944, 5.487], [7.467, 2.858, 7.402], [7.414, 7.745, 12.307], [6.756, 2.091, 11.809], [5.814, 0.859, 11.192], [4.41, 3.12, 7.399], [1.981, 0.748, 5.901], [2.726, 1.262, 11.265], [9.592, 2.343, 11.872], [5.604, 8.969, 8.697], [1.834, 2.576, 11.799], [7.337, 3.072, 5.794], [9.196, 7.953, 7.341], [1.437, 8.235, 7.265], [0.499, 9.394, 11.244], [5.992, 1.04, 18.583], [0.459, 8.528, 20.242], [2.251, 0.538, 23.484], [0.498, 6.937, 23.908], [9.236, 3.552, 18.124], [2.254, 9.785, 21.899], [3.872, 0.598, 20.003], [5.752, 9.792, 21.896], [9.25, 0.539, 23.482], [5.751, 7.265, 22.097], [9.354, 9.847, 19.728], [5.751, 0.542, 23.48], [4.183, 7.155, 16.543], [3.943, 5.825, 20.251], [5.751, 2.015, 22.09], [7.471, 2.317, 17.899], [7.502, 8.379, 22.38], [7.502, 4.496, 23.853], [5.751, 5.791, 23.485], [0.503, 3.124, 22.382], [4.002, 4.496, 23.856], [0.695, 0.479, 19.613], [4.879, 5.041, 16.464], [0.227, 2.084, 18.484], [2.248, 8.184, 18.302], [5.78, 3.55, 18.018], [8.958, 6.433, 18.902], [9.622, 7.952, 14.968], [0.501, 4.494, 23.853], [9.252, 7.26, 22.087], [0.404, 1.781, 16.588], [7.504, 6.939, 23.907], [7.561, 1.613, 16.127], [7.502, 3.129, 22.379], [2.251, 7.257, 22.094], [9.63, 8.956, 17.95], [4.0, 8.377, 22.384], [9.353, 4.718, 19.77], [7.502, 9.746, 23.855], [0.5, 9.744, 23.85], [7.499, 3.747, 20.19], [2.251, 2.007, 22.092], [5.322, 8.782, 18.218], [3.977, 8.546, 20.296], [3.999, 6.937, 23.912], [5.628, 4.617, 19.789], [9.252, 2.01, 22.092], [7.496, 9.074, 20.141], [4.117, 3.238, 20.136], [2.396, 4.502, 19.714], [4.001, 3.128, 22.381], [4.077, 7.145, 18.642], [0.797, 5.726, 19.578], [2.359, 9.824, 19.63], [2.251, 5.788, 23.485], [5.751, 4.543, 21.898], [4.001, 1.687, 23.908], [4.003, 9.746, 23.857], [4.023, 1.936, 18.282], [7.5, 1.689, 23.905], [9.249, 9.788, 21.897], [3.045, 0.082, 17.69], [5.598, 9.933, 19.761], [9.252, 4.537, 21.896], [0.501, 1.686, 23.911], [8.809, 1.08, 18.863], [0.289, 7.317, 18.451], [4.398, 9.598, 15.116], [9.251, 5.79, 23.479], [3.234, 5.194, 17.949], [0.502, 8.374, 22.379], [2.254, 4.536, 21.9], [3.054, 1.612, 9.708], [5.861, 6.101, 18.5], [2.153, 2.842, 18.462], [3.887, 4.961, 14.819], [1.031, 6.487, 12.279], [2.539, 5.668, 11.587], [9.673, 0.048, 15.466], [6.586, 5.624, 15.673], [4.02, 7.313, 13.876], [1.746, 4.003, 15.82], [4.052, 2.67, 16.417], [0.534, 6.462, 16.63], [7.352, 7.647, 17.172], [8.253, 6.044, 13.822], [0.418, 3.349, 20.26], [3.28, 9.092, 16.463], [5.317, 1.317, 14.785]]}, "structure_after_r2SCAN": {"cell_angstrom": [10.5, 10.5, 29.0], "elements": "O O O O Si O O Si O Si O Si O O O O O Si Si O O Si Si Si O Si O O O Si O O O Si Si O O O Si O Si O O Si O Si O O Si O O O O O Si O O O O O O Si O Si Si O O O Si O O Si O O Hf O O O O O Hf O Hf Hf O O O Hf Hf O Hf Hf O O Hf Hf O O O O O O O O O Hf O O Hf Hf O O O O O O O Hf O O O Hf Hf Hf O Hf Hf O O O Hf O O O Hf O O O Hf O Hf O Hf O O O O O Ga O Ba O Ba Ba O O Ba Ba O Ga Ba", "tags": "11101010110011101010101001111111010100000111000000000001100111001111000111221212221211212222211111112212122121221211212111211122221221122111212211111111111111111", "positions_angstrom": [[0.129, 4.188, 10.288], [7.878, 8.201, 9.672], [1.044, 6.137, 14.033], [5.884, 2.443, 5.36], [0.426, 2.729, 10.937], [0.564, 1.267, 5.275], [4.279, 0.981, 11.875], [8.22, 1.629, 8.161], [8.911, 5.924, 9.042], [2.964, 5.971, 10.045], [4.979, 0.571, 7.126], [3.121, 4.092, 7.543], [6.706, 10.017, 11.41], [3.097, 9.004, 9.099], [9.866, 6.237, 11.554], [8.508, 2.124, 5.121], [9.374, 9.529, 11.536], [9.2, 8.319, 5.738], [1.633, 8.335, 8.83], [8.0, 7.351, 5.132], [5.569, 1.001, 9.626], [5.835, 0.018, 8.379], [7.871, 8.783, 11.248], [1.862, 1.843, 8.638], [3.276, 1.653, 5.492], [4.344, 8.004, 8.827], [8.319, 2.019, 9.693], [3.278, 4.773, 9.009], [1.689, 8.492, 15.359], [0.644, 7.249, 15.219], [8.11, 4.315, 11.04], [0.51, 9.159, 9.612], [7.012, 6.582, 7.409], [9.373, 5.233, 10.416], [3.934, 6.487, 6.03], [1.719, 6.814, 9.399], [9.583, 1.3, 7.357], [5.411, 6.386, 5.336], [4.66, 1.943, 6.31], [0.157, 7.94, 5.088], [6.974, 6.236, 5.807], [1.235, 8.254, 12.072], [0.554, 1.804, 9.605], [8.147, 2.686, 11.134], [1.915, 0.639, 7.546], [9.534, 1.0, 5.754], [1.792, 3.168, 7.675], [2.84, 7.321, 5.171], [8.152, 7.243, 8.369], [7.395, 0.229, 7.972], [2.162, 9.77, 5.285], [4.149, 7.168, 7.472], [7.429, 4.682, 5.489], [3.195, 5.057, 6.255], [1.643, 8.293, 5.668], [1.601, 0.112, 11.521], [4.325, 6.928, 10.044], [9.048, 9.944, 5.487], [7.467, 2.858, 7.402], [7.421, 7.711, 12.306], [6.774, 2.082, 11.8], [5.823, 0.848, 11.195], [4.41, 3.12, 7.399], [1.981, 0.748, 5.901], [2.73, 1.255, 11.266], [9.6, 2.351, 11.855], [5.611, 8.966, 8.679], [1.834, 2.573, 11.783], [7.337, 3.072, 5.794], [9.196, 7.953, 7.341], [1.437, 8.235, 7.265], [0.499, 9.388, 11.231], [6.216, 0.941, 18.458], [0.693, 8.446, 20.121], [2.484, 0.465, 23.361], [0.732, 6.864, 23.785], [9.463, 3.465, 17.996], [2.488, 9.712, 21.776], [4.1, 0.518, 19.878], [5.985, 9.719, 21.773], [9.483, 0.466, 23.359], [5.985, 7.192, 21.974], [9.58, 9.771, 19.618], [5.984, 0.469, 23.357], [4.288, 7.094, 16.412], [4.166, 5.738, 20.105], [5.984, 1.942, 21.967], [7.689, 2.232, 17.792], [7.735, 8.306, 22.257], [7.735, 4.423, 23.73], [5.984, 5.718, 23.362], [0.736, 3.051, 22.259], [4.236, 4.423, 23.733], [0.916, 0.396, 19.5], [5.012, 4.868, 16.353], [0.452, 1.995, 18.374], [2.454, 8.129, 18.149], [6.002, 3.446, 17.909], [9.174, 6.344, 18.828], [9.631, 7.755, 14.943], [0.734, 4.421, 23.73], [9.485, 7.187, 21.964], [0.63, 1.674, 16.478], [7.738, 6.866, 23.784], [7.739, 1.541, 16.017], [7.735, 3.056, 22.256], [2.484, 7.184, 21.97], [9.844, 8.856, 17.848], [4.233, 8.304, 22.26], [9.579, 4.615, 19.659], [7.735, 9.674, 23.732], [0.733, 9.671, 23.727], [7.726, 3.642, 20.058], [2.484, 1.934, 21.969], [5.6, 8.663, 18.101], [4.199, 8.464, 20.155], [4.232, 6.864, 23.789], [5.851, 4.53, 19.667], [9.486, 1.937, 21.969], [7.728, 8.994, 20.025], [4.348, 3.153, 20.01], [2.616, 4.415, 19.597], [4.234, 3.055, 22.258], [4.308, 7.07, 18.497], [1.019, 5.639, 19.483], [2.586, 9.752, 19.522], [2.484, 5.715, 23.362], [5.984, 4.47, 21.775], [4.234, 1.614, 23.785], [4.236, 9.673, 23.734], [4.243, 1.846, 18.193], [7.733, 1.616, 23.782], [9.482, 9.715, 21.774], [3.263, 0.007, 17.571], [5.835, 9.83, 19.632], [9.485, 4.464, 21.772], [0.734, 1.613, 23.788], [9.042, 0.973, 18.702], [0.506, 7.224, 18.378], [4.371, 9.494, 14.952], [9.484, 5.717, 23.356], [3.42, 5.104, 17.816], [0.735, 8.301, 22.256], [2.487, 4.463, 21.777], [3.052, 1.612, 9.705], [6.042, 5.976, 18.324], [2.377, 2.754, 18.346], [4.0, 4.86, 14.711], [1.057, 6.471, 12.244], [2.557, 5.639, 11.556], [9.868, -0.123, 15.497], [6.682, 5.521, 15.528], [4.236, 7.194, 13.783], [1.872, 3.919, 15.737], [4.281, 2.642, 16.311], [0.677, 6.328, 16.567], [7.603, 7.487, 17.077], [8.309, 5.868, 13.735], [0.643, 3.256, 20.136], [3.318, 8.961, 16.347], [5.44, 1.141, 14.746]]}, "run_times": ["melt and quench of 2 cells with the learned potential PET-MAD, 64 runs (161 atoms): 2,061 to 5,702 s each on 4 vCPUs (AMD EPYC, Intel Xeon).", "r²SCAN relaxation, 128 runs (161 atoms): 118 to 1,322 s each on 16 vCPUs (AMD EPYC, Intel Xeon).", "HSE06 single point, 4 runs (161 atoms): 533 to 965 s each on 16 vCPUs (AMD EPYC, Intel Xeon)."]}